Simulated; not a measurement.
{"property": "binding of a point defect to a dislocation", "host": "AlN", "host_structure": "wurtzite", "dislocation": "threading screw (c-type) dislocation", "burgers_vector": "[0001], 4.98 Å long", "line": "[0001]", "form": "a bonding from a further search", "defect": "interstitial Na", "series": ["Interstitials at the threading screw (c-type) dislocation in AlN, by defect", "Interstitial Na at the dislocations of AlN, by dislocation"], "definition": "The defect's energy in the perfect crystal less that at its best place found at the core, each over the same cell without it, so that a positive value means attraction. The defect is defined by the atoms added and removed, and may take any shape. The main value has the Fermi level at the middle of each method's own gap, and on each side the charge that HSE06 makes stable there, among those found. The cores' own bands keep their filling.", "cell": "A periodic cell of 672 atoms, 10.0 Å long along the line, has two straight dislocations of opposite sign. Each lies 19 Å from the nearest other, and the cell was strained to cancel its mean stress, except along the line. One dislocation takes the defect.", "method": "Plane-wave PAW DFT in our DFT code, at 0 K, with no vibrations or spin–orbit coupling. Every run has a cutoff of 330 eV (the middle of its fade, and below the program's default for many elements) and Gaussian smearing of 0.01 eV. r²SCAN relaxed the structures, at its own lattice. The values in HSE06 and a dielectric-dependent r²SCAN hybrid (23.6% exact exchange, which is 1/ε∞ in r²SCAN) are single points on those. Each supercell's energy follows our DFT code's search for lower electronic states, magnetic ones included. The reference is a perfect supercell of 672 atoms with the same length along the line. Forces are under 0.02 eV/Å, at the k-point (¼, ¼, ¼). Charged cells have Kumagai and Oba's correction, with r²SCAN's static permittivity (a mean of 8.2), and the two cells are aligned by the potential at the atoms farthest from the cores. A charge counts only where our own test finds its carriers bound to the defect, and not spread through the cell or along a core. A carrier that only a hybrid's own relaxation would trap is missed.", "search": "At the core the learned potential PET-MAD made 96 relaxations, from unlike hollows and other places and from random leaps. At each charge of the main search another learned potential relaxed 76 starts. In 208 more in all, the interstitial had changed places with a near atom. DFT relaxed 30 structures: the lowest of those, and at other charges its own lowest and some with a bond opened. The perfect crystal was searched likewise, with 12 in DFT.", "known_errors": "This kind of calculation missed its small check against measurements. In Si, r²SCAN binds neutral O 44% and neutral B 90% more strongly than measured, and neutral Au 53% more weakly, though measurements average over sites. A weaker check of sites, mostly against images of nitride alloys, passed with 9 of 10: in eight cases in GaN, AlN and diamond (four from one experiment) r²SCAN puts the solute on the observed side of the core, as its size alone would, and in GaN it picks the dislocation that gathers more Al, but not the one that gathers more Mg. Binding energies in other hosts, and the charge levels, are unchecked. In 15 repeats, a cell with 1.8 times the atoms changed r²SCAN's binding by 0.025 eV (3%) on average, and by up to 0.08 eV (20%) for a charged dopant in GaAs. In 5, a longer line changed it by 0.016 eV (1%) on average. In 29 random cases, two searches from different seeds, one twice as wide and neither with exchanges of atoms, gave main values within 0.05 eV in 25. For a vacancy and an interstitial in SiC they differed by 0.6 and 0.7 eV (19 and 66%). In 6 cases the energy at some charge differed by over 0.1 eV, so the other charges and the levels are less sure. On 67 bindings in 14 semiconductors, r²SCAN in VASP differed by 0.024 eV (2%) on average, and at most by 0.18 eV (43%), for Cu in InP. That leaves out five in which VASP ended in another spin state, and those in which it gave no value. In 58 tests of r²SCAN, PBEsol and RPBE on small cells, these settings gave forces within 0.5% of those at 600 eV with the default cores.", "doubts": ["Some of these results are doubtful; see the notes after them."], "charge": {"at_the_core": 0, "in_the_perfect_crystal": 1}, "binding_energy_eV": {"r²SCAN": 4.39, "HSE06": 4.13, "dielectric-dependent r²SCAN hybrid": 4.39}, "agreement": "All find attraction. They span 0.26 eV, or 6% of their mean size.", "by_charge": {"+3": {"r²SCAN at the core": "4 N + 2 Al at 2.08–2.55 Å, 0.0 μB, but not stable while the clean core is neutral, so the core itself may hold these carriers", "r²SCAN in the perfect crystal": "leaves holes in a band"}, "+2": {"r²SCAN at the core": "3 N + 2 Al at 2.24–2.66 Å, 1.0 μB, but not stable while the clean core is neutral, so the core itself may hold these carriers", "r²SCAN in the perfect crystal": "5 N + 5 Al at 2.08–2.50 Å, 1.0 μB, and metastable, as freeing carriers to a band gains 0.34 eV"}, "+1": {"r²SCAN at the core": "5 N + 3 Al at 2.24–2.74 Å, 0.0 μB", "r²SCAN in the perfect crystal": "6 N + 6 Al at 2.10–2.52 Å, 0.0 μB", "binding_eV": {"r²SCAN": 3.72, "HSE06": 3.73}}, "0": {"r²SCAN at the core": "4 N + 2 Al at 2.21–2.65 Å, 1.0 μB", "r²SCAN in the perfect crystal": "5 N + 5 Al at 2.12–2.47 Å, 1.0 μB, and metastable, as freeing carriers to a band gains 0.13 eV"}, "−1": {"r²SCAN at the core": "4 N + 2 Al at 2.21–2.64 Å, 0.0 μB", "r²SCAN in the perfect crystal": "5 N + 5 Al at 2.17–2.48 Å, 0.0 μB", "binding_eV": {"r²SCAN": 8.97, "HSE06": 8.89}}, "−3": {"r²SCAN at the core": "changes the other dislocation's bonds, probably by passing carriers to it", "r²SCAN in the perfect crystal": "leaves electrons in a band"}}, "charge_levels": {"about": "Transitions between the charges that count, in eV above the perfect crystal's valence edge, so with no shallow, hydrogen-like ones. HSE06 has only the charges that r²SCAN makes stable in or near its gap, at the core or in the crystal. The core's are given only within the window in which the clean core stays neutral, as judged by the clean array's bands and by opening or forming a bond to trap two carriers, with like trials of one. Here it's narrowed by a deeper trap, which separate runs found by relaxing a guest's charged form without the guest.", "r²SCAN": {"crystal's_gap": 4.91, "in_the_perfect_crystal": {"+1/−1": 4.78}, "window": [1.14, 3.24], "at_the_core": {"+1/0": 1.78, "0/−1": 2.54}, "binding_eV_with_the_Fermi_level_at_the_window's_ends": [3.72, 5.88]}, "HSE06": {"crystal's_gap": 5.59, "in_the_perfect_crystal": {"+2/+1": 0.14, "+1/−1": 5.3}, "window": [1.78, 3.77], "at_the_core": {"+1/0": 2.4, "0/−1": 3.05}, "binding_eV_with_the_Fermi_level_at_the_window's_ends": [3.73, 5.83]}}, "by_place": {"about": "r²SCAN's binding at each unlike place that it relaxed, with the charge +1 there and in the perfect crystal.", "columns": ["x from the core's middle (Å)", "y", "the clean site's volume (% over the crystal's)", "nearest atoms", "binding (eV)"], "rows": [[-0.4, 0.9, 11.4, "5 N + 3 Al at 2.24–2.74 Å", 3.72], [0.3, 0.9, 8.2, "4 N + 2 Al at 2.21–2.64 Å", 3.68], [-0.2, 0.7, 8.6, "3 N + 2 Al at 2.20–2.66 Å", 3.57], [-1.1, 1.8, 9.8, "4 N + 2 Al at 2.29–2.83 Å", 3.35], [-0.8, 0.4, 7.2, "3 N + 2 Al at 2.07–2.58 Å", 2.19]]}, "structures_in_r²SCAN": {"about": "Of the main states. Atoms are given in Å from the guest, with z along the line, and at the core y normal to {1-100}. The crystal's nearest neighbours are 1.89 Å apart. An interstitial's clean site is the six nearest atoms of the clean cell. A Löwdin charge depends on its basis, and suits only a comparison of the two places.", "clean_core": {"period_ang": 9.96, "in_9.96_ang_of_line": {"rings_of_3_4_5_or_7_atoms": {"4": 4}, "atoms_without_their_four_usual_neighbours": {"Al bonded to 3 N": 4, "N bonded to 3 Al": 4}}, "shortest_and_longest_bonds_ang": {"Al–N": [1.75, 2.12]}, "least_and_greatest_bond_angle_deg": [82, 162]}, "at_the_core": {"ang_from_the_core's_middle": 1.0, "clean_site's_Voronoi_volume_percent_over_the_crystal's": 8.2, "electron's_potential_energy_at_the_clean_site_over_the_far_atoms'_eV": -0.06, "nearest_atoms": "4 N + 2 Al at 2.21–2.65 Å", "host_atoms_that_moved_over_0.3_bonds": 1, "Lowdin_charge_e": 0.83, "moment_added_to_the_cell_muB": 1.0, "atoms": ["Na 0.00 0.00 0.00", "N -2.01 0.90 -0.23", "N -0.84 -1.89 0.82", "N 1.39 0.96 -1.51", "N -0.37 0.24 2.49", "Al 1.34 0.94 1.97", "Al -0.45 -2.50 -0.76", "N 2.74 -0.02 0.75", "Al -1.92 0.92 -2.04", "Al 1.35 2.59 -0.59", "Al -0.58 -1.56 2.51", "Al 2.86 -0.04 -1.19", "N 1.41 -2.86 -0.28", "N 1.27 2.66 1.34", "Al -1.83 2.67 0.12"]}, "in_the_perfect_crystal": {"nearest_atoms": "6 N + 6 Al at 2.10–2.52 Å", "host_atoms_that_moved_over_0.3_bonds": 0, "Lowdin_charge_e": 0.89, "moment_added_to_the_cell_muB": 0.0, "charge_correction_eV": 0.07, "atoms": ["Na 0.00 0.00 0.00", "N 0.00 -1.83 1.03", "N -1.58 0.91 1.03", "N 1.58 0.91 1.03", "Al -1.71 0.99 -0.97", "Al 0.00 -1.98 -0.97", "Al 1.72 0.99 -0.97", "N 1.54 -0.89 -1.44", "N 0.00 1.78 -1.44", "N -1.54 -0.89 -1.44", "Al 1.62 -0.93 1.69", "Al -1.62 -0.93 1.69", "Al 0.00 1.87 1.69"]}}, "notes_on_the_results": {"doubts": ["Atoms over two bonds from the defect moved by up to 0.5 Å, so the core has shifted or been rebuilt, and the value holds for one defect in each 10 Å of line."]}, "run_times": ["r²SCAN relaxation of the host alone in the dipole's cell, with a search for lower electronic states, in our DFT code (672 atoms): 553 s on 16 vCPUs (AMD EPYC).", "a search of a defect's sites and shapes, with the learned potential PET-MAD, 2 runs (672 atoms): 356 to 614 s each on 16 vCPUs (Intel Xeon).", "r²SCAN relaxation of the defect in the dipole's cell, with a search for lower electronic states, in our DFT code, 30 runs (673 atoms): 22 to 159 s each on one H100.", "relaxations with a learned potential, and not DFT, 19 runs (673 atoms): 9 to 62 s each on one shared H100.", "r²SCAN relaxation of the host after the guest has left, in the dipole's cell, with a search for lower electronic states, in our DFT code, 11 runs (672 atoms): 24 to 44 s each on one H100.", "HSE06 single point of the defect in the dipole's cell, with a search for lower electronic states, in our DFT code, 4 runs (673 atoms): 46 to 49 s each on one H100.", "HSE06 single point of the host alone in the dipole's cell, with a search for lower electronic states, in our DFT code (672 atoms): 37 s on one H200.", "r²SCAN relaxation of carriers that the clean core traps, in the dipole's cell, with a search for lower electronic states, in our DFT code, 11 runs (672 atoms): 645 to 8,561 s each on 16 vCPUs (AMD EPYC, Intel Xeon).", "r²SCAN relaxation of the host after the guest has left, in the dipole's cell, with a search for lower electronic states, in our DFT code, 3 runs (672 atoms): 529 to 1,340 s each on 16 vCPUs (AMD EPYC, Intel Xeon).", "HSE06 single point of carriers that the clean core traps, in the dipole's cell, with a search for lower electronic states, in our DFT code, 4 runs (672 atoms): 1,423 to 1,816 s each on 32 vCPUs (AMD EPYC 9755, Intel Xeon).", "dielectric-dependent r²SCAN hybrid single point of the defect in the dipole's cell, with a search for lower electronic states, in our DFT code (673 atoms): 74 s on one H100.", "dielectric-dependent r²SCAN hybrid single point of the host alone in the dipole's cell, with a search for lower electronic states, in our DFT code (672 atoms): 53 s on one H200.", "r²SCAN relaxation of the host alone in the perfect supercell, with a search for lower electronic states, in our DFT code (672 atoms): 371 s on 16 vCPUs (AMD EPYC).", "r²SCAN relaxation of the defect in the perfect supercell, with a search for lower electronic states, in our DFT code, 12 runs (673 atoms): 23 to 114 s each on one H100.", "HSE06 single point of the defect in the perfect supercell, with a search for lower electronic states, in our DFT code, 3 runs (673 atoms): 40 to 51 s each on one H100.", "HSE06 single point of the host alone in the perfect supercell, with a search for lower electronic states, in our DFT code (672 atoms): 45 s on one H200.", "dielectric-dependent r²SCAN hybrid single point of the defect in the perfect supercell, with a search for lower electronic states, in our DFT code (673 atoms): 54 s on one H100.", "dielectric-dependent r²SCAN hybrid single point of the host alone in the perfect supercell, with a search for lower electronic states, in our DFT code (672 atoms): 54 s on one H200."]}